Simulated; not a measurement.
{"formula": "Sc2Rh5GaB2", "space_group": "P4/mbm", "property": "surface energy and work function", "of": {"face": "(2 1 0)", "terminations": ["Rh2B2, with Rh at 0.24 Å beneath it as cut", "Sc, with Sc at 0.62 Å and Rh3Ga at 0.72 Å beneath it as cut"]}, "method": {"name": "r²SCAN on a slab", "program": "dft", "known_error": "In our r²SCAN tests, work functions were 0.2 eV too low on average and up to 0.7 (37 faces of 16 crystals), and five elements' mean surface energies within 21% of measurement; compounds' are untested."}, "notes": ["The surface stress is rough: in our test on one face of a metal, it went from 0.8 to 1.9 N/m with the mesh and the thickness.", "The cut breaks 22.1 Sc–Rh (2.75 to 2.92 Å), 12.6 Rh–Rh (2.71 to 2.98 Å), 9.5 Rh–Ga (2.60 Å), 9.5 Sc–B (2.63 to 2.81 Å) and 6.3 Rh–B (2.18 to 2.24 Å) bonds per nm², for the two new faces together.", "The slab's two sides differ, so its energy and stress are their means, and any pair of numbers is in the order of the terminations.", "The slab is bare and stoichiometric. A learned potential (PET-OMat) chose its cut and starting positions, from which r²SCAN relaxed it, with its middle held. A reconstruction may have been missed, and no other thickness was tried."], "structure": {"cell": {"a": 9.256, "c": 3.06}, "sites": [["Sc", "4g", 0.1746, 0.6746, 0], ["Rh", "2c", 0, 0.5, 0.5], ["Rh", "8j", 0.0711, 0.2164, 0.5], ["Ga", "2a", 0, 0, 0], ["B", "4g", 0.3753, 0.8753, 0]], "relaxed_in": "r²SCAN", "starting_structure": "a measured one from the Crystallography Open Database", "slab": {"atoms": 60, "thickness_A": 12.4, "surface_cell": {"a": 3.06, "b": 20.7, "gamma": 90.0}}}, "values": {"mean_surface_energy_J_per_m2": 2.34, "work_function_eV": [4.76, 4.07], "mean_tensile_surface_stress_averaged_over_directions_N_per_m": 1.6, "outer_atoms_move_out_from_slab_middle_A": [{"Rh": -0.14, "B": {"least": -0.38, "greatest": -0.25}}, {"Sc": -0.27}]}, "ground_state": {"method": "r²SCAN", "program": "dft", "energy_above_hull_meV_per_atom": 0, "magnetic_order": "none"}, "notes_on_the_results": {"notes": ["Another cut of this face gives 2.35 J/m², as the mean of its two sides."]}, "run_times": {"this_property": ["The learned potential PET-OMat, first guess at the structure, which DFT may not use (20 atoms): 9 s on 4 vCPUs (AMD EPYC).", "The learned potential PET-OMat, screening and relaxations of candidate slabs, 3 runs (at most 112 atoms): from 47 s (1 face) to 2.6 min (9 faces) on 16 vCPUs (AMD EPYC), summing to 4.8 min.", "r²SCAN relaxation in a fixed cell, 5 runs (cell with vacuum): from 42 s (40 atoms, 36 k-points, 5 steps) to 2.6 min (60 atoms, 24 k-points, 6 steps) on 16 vCPUs (AMD EPYC), summing to 8.5 min.", "r²SCAN single point, 9 runs: from 23 s (20 atoms, 900 k-points) to 1.9 min (60 atoms, 54 k-points, cell with vacuum) on 16 vCPUs (AMD EPYC), summing to 9.8 min.", "Together these used 6.2 vCPU-hours.", "These runs were for 5 cuts of its faces together."]}}